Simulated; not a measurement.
{"formula": "RbIn2NpCl6", "space_group": "R3", "property": "band gap", "method": {"name": "HSE06, without phonons or spin–orbit coupling", "program": "dft", "known_error": "We have no test on such magnets, and in our tests on four magnetic dioxides of actinides HSE06 missed the measured gap by 0.3 eV on average."}, "notes": ["The least direct gap is taken within one spin.", "Spin–orbit coupling, which is left out, splits a partly filled f shell, and may change this gap markedly.", "Coordinates of k are in the reciprocal axes of the conventional cell.", "The remaining notes are on the crystal's structure and ground state.", "A partly filled 5f shell has several states in r²SCAN, and a calculation can end in one that is up to 0.1 eV per atom above the lowest, with another gap and another ranking of the magnetic orders.", "The ground state's moments on neptunium are the spins alone, without the orbital moments that spin–orbit coupling brings. The real moments on neptunium, and their order, may be quite different, or they may vanish.", "r²SCAN puts the filled 5f levels of neptunium too high and the empty ones too low, so the real gap may be much wider than r²SCAN's, as it was by 1.5 to 2 eV in our tests of three dioxides.", "r²SCAN+rVV10 can choose the wrong magnetic order, or give one to a crystal that really has none."], "caution": "The crystal's structure or ground state is in some doubt; see the notes after the results.", "structure": {"cell": {"a": 8.022, "c": 17.423}, "sites": [["Rb", "3a", 0, 0, 0], ["In", "3a", 0, 0, 0.2456], ["In", "3a", 0, 0, 0.7622], ["Np", "3a", 0, 0, 0.5308], ["Cl", "9b", 0.0754, 0.3355, 0.1258], ["Cl", "9b", 0.088, 0.68, 0.3067]], "relaxed_in": "r²SCAN+rVV10", "starting_structure": "a calculated one from the Alexandria database"}, "values": {"band_gap_eV": 3.56, "gap_type": "indirect", "valence_top_at": "zone-boundary point k = (0, 0, 1.5)", "conduction_bottom_at": "zone-boundary point k = (0, 0.5, 1)", "least_direct_gap_eV": 3.61, "least_direct_gap_at": "zone-boundary point k = (0, 0.5, 1)", "band_gap_with_spin_orbit_eV": null}, "ground_state": {"method": "r²SCAN+rVV10", "program": "dft", "energy_above_hull_meV_per_atom": 87, "band_gap_eV": 1.91, "band_gap_with_spin_orbit_eV": 1.84, "magnetic_order": "ferromagnetic", "kind_of_order_is_decided_in_this_method": false}, "notes_on_the_results": {"notes": ["Both edges belong to the majority spin.", "HSE06 with spin–orbit coupling isn't set up here for magnets. The change that the coupling makes in r²SCAN+rVV10 would leave a gap of 3.49 eV, but what it does to this partly filled shell there needn't hold in HSE06.", "The remaining notes are on the crystal's structure and ground state.", "The crystal's relaxation moved far from the starting structure.", "The magnetic order is undecided, since the lowest states are too close to rank with confidence. The spins lie 7.4 Å or more apart and hardly couple, so they would be paramagnetic at all but the lowest temperatures."]}, "run_times": {"this_property": ["HSE06 single point with band energies, 2 runs (10 atoms, 3×3×3 k-mesh, bands at 6 k-points, spin-polarised): 4.5 to 5.8 min each on 16 vCPUs (Intel Xeon).", "PBEsol+U single point, 3 runs (10 atoms, 2×2×2 k-mesh, spin-polarised): 10 to 41 s each on 4 vCPUs (Intel Xeon), summing to 77 s.", "PBEsol+U search for the lowest filling of the orbitals (10 atoms, 2×2×2 k-mesh, spin-polarised, light settings): 35 s on 4 vCPUs (Intel Xeon).", "Together these used 2.9 vCPU-hours."]}}